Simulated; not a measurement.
{"formula": "LaPSe4", "space_group": "P2_1/m", "property": "electronic permittivity and Born charges", "method": {"name": "HSE06 perturbation theory, with the ions held, on the structure from r²SCAN+rVV10", "program": "dft", "known_error": "In our tests of HSE06 on 19 crystals without moments, the electronic permittivity was typically 2% from the measured one, and at worst 35% too low."}, "notes": ["Those differ slightly, which adds to the error of any difference between the runs, and can by itself fail a check.", "The indices and the reflectance, at normal incidence, hold well below the gap and above the vibrations, and the polarisability is by Clausius and Mossotti's relation. A single permittivity is a mean over directions, and the single index and the reflectance follow from the mean electronic permittivity. The principal indices are listed lowest first, and the birefringence is their spread.", "Tensors have x along a and y in the plane of a and b, and a Born tensor is that of the atom at its site's listed position, with a row for each direction of the field. An element's sites are numbered in the structure's order.", "The remaining notes are on the crystal's structure and ground state.", "The gap in r²SCAN+rVV10 is typically 20 to 30% too narrow, by our tests."], "caution": "Some of these results are doubtful; see the notes after them.", "values": {"electronic_permittivity": 5.7, "refractive_index": 2.39, "principal_refractive_indices": [2.191, 2.452, 2.505], "birefringence": 0.314, "reflectance_below_the_gap": 0.168, "electronic_polarisability_Å3_per_formula_unit": 25.1, "electronic_permittivity_tensor": [[6.19, 0, 0.34], [0, 6.01, 0], [0.34, 0, 4.89]], "born_charges_e": [{"site": "La", "mean": 3.58, "tensor": [[4.61, 0, -0.04], [0, 3.69, 0], [-0.19, 0, 2.43]]}, {"site": "P", "mean": 2.09, "tensor": [[2.84, 0, 0.33], [0, 2.08, 0], [0.56, 0, 1.35]]}, {"site": "Se1", "mean": -1.24, "tensor": [[-2.18, 0, 0.14], [0, -0.41, 0], [-0.06, 0, -1.12]]}, {"site": "Se2", "mean": -1.61, "tensor": [[-2.08, 0, -0.16], [0, -1.7, 0], [-0.06, 0, -1.06]]}, {"site": "Se3", "mean": -1.41, "tensor": [[-1.6, 0.02, -0.14], [0.29, -1.83, 0.15], [-0.13, 0.1, -0.8]]}]}, "structure": {"cell": {"a": 6.877, "b": 6.819, "c": 7.355, "beta": 93.87}, "sites": [["La", "2e", 0.2149, 0.25, 0.435], ["P", "2e", 0.705, 0.25, 0.2842], ["Se", "2e", 0.4435, 0.25, 0.1047], ["Se", "2e", 0.6469, 0.25, 0.5808], ["Se", "4f", 0.1039, 0.0037, 0.7639]], "relaxed_in": "r²SCAN+rVV10", "starting_structure": "a calculated one from the Open Quantum Materials Database"}, "ground_state": {"method": "r²SCAN+rVV10", "program": "dft", "energy_above_hull_meV_per_atom": 37, "magnetic_order": "none"}, "notes_on_the_results": {"notes": ["The field's first k-mesh was too coarse, so HSE06's response is from a finer one.", "Light that passes straight through the layers has indices of 2.452 and 2.483, which differ by 0.031.", "The structure's stability wasn't tested in HSE06. In r²SCAN+rVV10 a vibration at Γ is imaginary, at 32i cm⁻¹.", "The remaining notes are on the crystal's structure and ground state.", "The crystal's relaxation began in space group P-1 with 12 atoms in the primitive cell, and ended within 0.03 Å of the higher symmetry of space group P2_1/m.", "The crystal lies 37 meV per atom above another structure of this formula, one built by analogy with a form of LaPS₄, in space group I4_1/acd."]}, "run_times": {"this_property": ["HSE06 single point (12 atoms, 16 k-points): 21 s on 16 vCPUs (AMD EPYC).", "HSE06 DFPT permittivity and Born charges with their ground state (12 atoms, 16 k-points): 18 min on 16 vCPUs (AMD EPYC).", "r²SCAN DFPT permittivity and Born charges with their ground state (12 atoms, 16 k-points): 67 s on 16 vCPUs (AMD EPYC).", "r²SCAN DFPT permittivity and Born charges with their ground state (12 atoms, 48 k-points, further k-points of its own for the field's response): 7.1 min on 4 vCPUs (Intel Xeon 6975P-C).", "HSE06 DFPT permittivity and Born charges with their ground state (12 atoms, 48 k-points, further k-points of its own for the field's response): 6.4 min on 32 vCPUs (AMD EPYC).", "Together these used 9.2 vCPU-hours."]}}